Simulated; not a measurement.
{"formula": "Ba8In8O19", "space_group": "Cm", "property": "orbital make-up of the electronic states", "method": {"name": "r²SCAN, with Löwdin's projections of the states", "program": "our DFT code", "known_error": "In our tests on 61 crystals, our DFT code and VASP agreed within 0.05 eV on a centre and 1 point on a share nine times in ten, but another choice of orbitals often changes a share by 10 to 60% of itself, and typically moves a centre by 0.1 eV, or by 0.3 for an early metal's d and 0.7 for a metal's p."}, "notes": ["Our DFT code projects the states on free atoms' orbitals, made orthogonal by Löwdin's method, and our own script averages over energy, so counts and shares are approximate.", "A shell's centre is the mean energy of the middle 80% of its filled states, over all its element's atoms, and its marks are the means around their 10% and 90% points. Its count includes its share of the bonds, so a formally empty shell has one too.", "What a shell has below the lowest energy that is counted, as in the 2s bands of N, O and F, is left out, so its count can be short.", "Energies are from the valence-band top, and states are counted down to −12 eV, or −17 for Ba 5p and In 5s. A shell may have gaps between its marks, so its centre is a mean and needn't be a level. Weight in a distant band can pull a mark far out, and the centre too.", "The shares of the highest filled and the lowest empty state are means over any states that are degenerate with them. Those within 0.3 eV can differ, since a flatter band nearby can outweigh that state.", "The rest of the states lies in shells that aren't named, such as most elements' outer s, or in no orbital, as between the atoms. At the lowest empty state it is so large that the named shells are a poor description. Most metals' empty p shells aren't projected on, so their neighbours' counts and shares take in part of that weight.", "The empty d shell of Ba is projected on for the shares, and not for the counts.", "The d shell of Ba is wide enough to take in part of the neighbours' states, so its weight in the filled states can be too high.", "These states are calculated without spin–orbit coupling, which would split Ba 5p and In 5p.", "The remaining notes are on the crystal's structure and ground state.", "The gap of an oxide of Zn, Cd, In or tetravalent Sn in r²SCAN is often half the real one."], "structure": {"cell": {"a": 8.632, "b": 16.593, "c": 8.498, "beta": 91.66}, "sites": [["Ba", "4b", 0, 0.1372, 0], ["Ba", "4b", -0.0008, 0.36, 0.5024], ["Ba", "4b", 0.0183, 0.3614, 0.9884], ["Ba", "4b", 0.0235, 0.1454, 0.4871], ["In", "2a", 0.2398, 0, 0.7801], ["In", "2a", 0.3007, 0, 0.2261], ["In", "2a", 0.7503, 0, 0.3308], ["In", "2a", 0.8013, 0, 0.6852], ["In", "4b", 0.2585, 0.2526, 0.2419], ["In", "4b", 0.2576, 0.2527, 0.7441], ["O", "2a", 0.0053, 0, 0.8278], ["O", "2a", 0.365, 0, 0.9926], ["O", "2a", 0.5077, 0, 0.3554], ["O", "4b", 0.0074, 0.2412, 0.7469], ["O", "4b", 0.008, 0.2595, 0.2471], ["O", "4b", 0.2162, 0.1133, 0.2605], ["O", "4b", 0.2198, 0.3883, 0.7602], ["O", "4b", 0.2604, 0.2583, 0.4926], ["O", "4b", 0.2619, 0.243, 0.9933], ["O", "4b", 0.275, 0.1144, 0.702], ["O", "4b", 0.2832, 0.39, 0.2181]], "relaxed_in": "r²SCAN", "starting_structure": "a calculated one from the Materials Project"}, "values": {"filled_shells": {"Ba 5p": {"electrons_per_atom": 5.9, "centre_eV": -11.01, "lower_mark_eV": -11.4, "upper_mark_eV": -10.1}, "In 5s": {"electrons_per_atom": 0.6, "centre_eV": -4.98, "lower_mark_eV": -6.4, "upper_mark_eV": -2.4}, "In 5p": {"electrons_per_atom": 0.9, "centre_eV": -2.92, "lower_mark_eV": -6.2, "upper_mark_eV": -1.1}, "O 2p": {"electrons_per_atom": 5.1, "centre_eV": -1.88, "lower_mark_eV": -4.2, "upper_mark_eV": -0.9}}, "shares_within_0.3_eV_of_the_valence_band_top_percent": {"O 2p": 63, "In 5p": 16, "In 5s": 7, "Ba 5d": 6, "the rest": 8}, "shares_within_0.3_eV_of_the_conduction_band_bottom_percent": {"In 5s": 28, "In 5p": 14, "O 2p": 14, "Ba 5d": 7, "the rest": 37}, "shares_of_the_highest_filled_state_percent": {"O 2p": 62, "In 5p": 17, "In 5s": 8, "Ba 5d": 5, "the rest": 8}, "shares_of_the_lowest_empty_state_percent": {"In 5s": 30, "In 5p": 16, "O 2p": 8, "Ba 5d": 6, "the rest": 40}}, "ground_state": {"method": "r²SCAN", "program": "our DFT code", "energy_above_hull_meV_per_atom": 15, "magnetic_order": "none"}, "notes_on_the_results": {"notes": ["The highest energy at which Ba 5p holds most of the states is −10.65 eV, and the next band begins 4.10 eV above that."]}, "run_times": {"this_property": ["Our DFT code, r²SCAN single point with density of states, 2 runs (35 atoms, 48 k-points, 448-point k-mesh for the density of states): 4.2 to 4.4 min each on 16 vCPUs (AMD EPYC).", "Of these, the runs added for the analysis of the shells (methods run: r²SCAN) used 68 vCPU-minutes.", "Of these, the runs added for the analysis of the band edges (methods run: r²SCAN) used 70 vCPU-minutes.", "A calculation may also rest on runs that weren't added for it."]}}